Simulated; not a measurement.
{"material": "Ba(110) on VB(101) (CrB structure)", "family": "metal films on borides", "design": {"metal": "Ba(110)", "substrate": "VB(101)"}, "interface": "Ba(110) on VB(101) (CrB structure)", "metal_structure": "bcc", "model": "A clean film on a clean face, at 0 K. It is strained to a common cell with at least six of its atoms to a layer, and never to a smaller one or a multiple of that, even where the two lattices match, so it usually meets the face at many different sites. The work of adhesion is the work to part them, or twice the metal's surface energy if that is less. The contact angle follows from it by the Young–Dupré equation.", "method": "r²SCAN+rVV10 with PAW at 450 eV, in the DFT code. The learned potential PET-MAD searched for the face's reconstruction and the film's placing, and DFT relaxed the lowest that it found, with the ceramic's lower half held and the film's outer layers rigid. There is no dipole correction. Each material's crystal and surface energy, and an insulator's band edges, were calculated once beforehand, and aren't among this design's timed runs.", "check_against_measurements": {"summary": "The work of adhesion was compared with published wetting, mostly read at second hand (Samsonov 1973, Passerone 2006 and 2007, and others). Nearly all is of liquid drops, whose works were divided by 0.78, the median ratio of the liquids' measured tensions to the calculated surface energies. On 18 pairs, changes were 1.21 J/m² off, against 1.36 for predicting none. All 18 were calculated to wet fully, though 13 were measured at over 90°, perhaps on oxidised faces. Each value is then twice the metal's surface energy, whatever the substrate. With one disputed pair, Cu on TiB₂, the method is no better than predicting no change. The height is unchecked. Those pairs are all on TiB₂, ZrB₂ and HfB₂, so the other borides are unchecked, as are films of Sb, Bi and compounds.", "properties": {"work of adhesion": {"bar": "missed, with an error in a change of 1.21 J/m² where at most 0.45 was allowed, and 55% of signs right where 80% were needed", "least_change_taken_as_resolved": "1.3 J/m²"}}}, "work_of_adhesion_J_per_m2": 0.8, "work_to_part_J_per_m2": 2.11, "work_to_part_before_sides_relax_J_per_m2": 2.29, "work_to_part_by_PET_MAD_J_per_m2": 1.83, "given_back_as_sides_relax_J_per_m2": {"film": 0.12, "ceramic": 0.06}, "contact_angle_degrees": 0, "metal_surface_energy_J_per_m2": 0.4, "ceramic_surface_energy_mean_of_both_faces_J_per_m2": 3.91, "first_layer_above_highest_ceramic_atom_angstrom": 2.21, "first_layer_to_nearest_ceramic_atom": {"Ba–V": {"least_angstrom": 2.95, "mean_angstrom": 3.05, "film_atoms": 6, "film_atoms_near_the_least": 6, "near_means_within_angstrom": 0.35}, "Ba–B": {"least_angstrom": 3.04, "mean_angstrom": 3.13, "film_atoms": 6, "film_atoms_near_the_least": 6, "near_means_within_angstrom": 0.35}}, "in_the_top_angstrom_of_a_cell_of_the_bare_face": "4 B and 2 V", "area_angstrom2": 101.4, "film_principal_strains": [-0.0228, -0.0253], "angle_as_laid_between_film_shortest_in_plane_bond_and_face_shortest_repeat_degrees": 0.0, "k_mesh": [6, 1, 1], "crystals": ["VB is indexed in Cmcm, with a = 3.025 Å, b = 7.993 Å, c = 2.954 Å, as DFT relaxed it. It started from the Crystallography Open Database's entry 2107291, which PET-MAD relaxed first."], "structure_relaxed_by_PET_MAD": {"cell_angstrom": [[4.228, 0.0, 0.0], [0.0, 23.98, 0.0], [0.0, 0.0, 31.58]], "elements": ["V", "V", "V", "V", "V", "V", "B", "B", "B", "B", "B", "B", "V", "V", "V", "V", "V", "V", "B", "B", "B", "B", "B", "B", "V", "V", "V", "V", "V", "V", "B", "B", "B", "B", "B", "B", "V", "V", "V", "V", "V", "V", "B", "B", "B", "B", "B", "B", "V", "V", "V", "B", "B", "B", "V", "V", "V", "B", "B", "B", "V", "V", "V", "V", "V", "V", "B", "B", "B", "B", "B", "B", "V", "V", "V", "V", "V", "V", "B", "B", "B", "B", "B", "B", "V", "V", "V", "V", "V", "V", "B", "B", "B", "B", "B", "B", "Ba", "Ba", "Ba", "Ba", "Ba", "Ba", "Ba", "Ba", "Ba", "Ba", "Ba", "Ba", "Ba", "Ba", "Ba", "Ba", "Ba", "Ba", "Ba", "Ba", "Ba", "Ba", "Ba", "Ba"], "positions_angstrom": [[0.553, 5.207, 5.536], [0.553, 13.201, 5.536], [0.553, 21.194, 5.536], [2.667, 6.782, 5.536], [2.667, 14.775, 5.536], [2.667, 22.769, 5.536], [0.595, 7.44, 5.5], [0.595, 15.433, 5.5], [0.595, 23.427, 5.5], [2.708, 4.549, 5.5], [2.708, 12.542, 5.5], [2.708, 20.536, 5.5], [1.637, 1.156, 6.544], [1.637, 9.149, 6.544], [1.637, 17.142, 6.544], [3.752, 2.84, 6.545], [3.752, 10.834, 6.545], [3.752, 18.827, 6.545], [1.644, 3.463, 6.384], [1.644, 11.456, 6.384], [1.644, 19.45, 6.384], [3.758, 0.533, 6.384], [3.758, 8.526, 6.384], [3.758, 16.52, 6.384], [2.731, 5.187, 7.592], [2.731, 13.18, 7.592], [2.731, 21.174, 7.592], [0.617, 6.803, 7.592], [0.617, 14.796, 7.592], [0.617, 22.79, 7.592], [2.738, 7.508, 7.57], [2.738, 15.501, 7.57], [2.738, 23.494, 7.57], [0.624, 4.482, 7.57], [0.624, 12.476, 7.57], [0.624, 20.469, 7.57], [3.812, 1.181, 8.627], [3.812, 9.174, 8.627], [3.812, 17.168, 8.627], [1.698, 2.816, 8.627], [1.698, 10.809, 8.627], [1.698, 18.803, 8.627], [3.812, 3.495, 8.627], [3.812, 11.488, 8.627], [3.812, 19.481, 8.627], [1.698, 0.502, 8.627], [1.698, 8.496, 8.627], [1.698, 16.489, 8.627], [0.669, 5.178, 9.712], [0.672, 13.174, 9.71], [0.667, 21.163, 9.707], [0.669, 7.495, 9.693], [0.664, 15.487, 9.695], [0.676, 23.48, 9.691], [2.784, 6.813, 9.717], [2.78, 14.808, 9.706], [2.793, 22.798, 9.71], [2.785, 4.499, 9.7], [2.784, 12.49, 9.689], [2.78, 20.484, 9.695], [1.77, 1.171, 10.761], [1.758, 9.173, 10.756], [1.749, 17.164, 10.755], [3.875, 2.82, 10.761], [3.875, 10.82, 10.759], [3.863, 18.804, 10.757], [1.742, 3.504, 10.752], [1.744, 11.496, 10.75], [1.732, 19.488, 10.746], [3.868, 0.493, 10.752], [3.852, 8.492, 10.746], [3.848, 16.484, 10.752], [2.849, 5.147, 11.78], [2.855, 13.146, 11.736], [2.827, 21.13, 11.762], [0.731, 6.849, 11.745], [0.715, 14.84, 11.764], [0.763, 22.822, 11.744], [2.836, 7.451, 11.993], [2.829, 15.456, 11.932], [2.877, 23.436, 11.951], [0.726, 4.525, 11.945], [0.745, 12.542, 11.962], [0.706, 20.514, 11.942], [3.962, 1.2, 12.787], [3.933, 9.208, 12.746], [3.924, 17.174, 12.799], [1.811, 2.778, 12.759], [1.825, 10.797, 12.792], [1.809, 18.786, 12.754], [3.907, 3.449, 12.952], [3.911, 11.487, 12.927], [3.899, 19.417, 12.948], [1.822, 0.506, 12.94], [1.79, 8.556, 12.952], [1.79, 16.535, 12.901], [0.734, 29.88, 14.652], [2.463, 26.024, 15.588], [4.152, 22.027, 14.594], [1.666, 18.115, 15.572], [2.283, 14.025, 14.641], [4.076, 33.979, 15.572], [2.53, 31.726, 18.863], [4.171, 27.888, 19.051], [1.02, 23.813, 18.938], [2.958, 19.918, 19.024], [4.082, 15.774, 18.846], [1.51, 11.889, 19.033], [1.228, 29.887, 22.538], [2.637, 25.89, 22.538], [4.046, 21.894, 22.538], [1.228, 17.897, 22.538], [2.637, 13.9, 22.538], [4.046, 33.884, 22.538], [2.637, 31.885, 26.08], [4.046, 27.888, 26.08], [1.228, 23.892, 26.08], [2.637, 19.895, 26.08], [4.046, 15.898, 26.08], [1.228, 11.902, 26.08]]}, "structure_relaxed_by_DFT": {"cell_angstrom": [[4.228, 0.0, 0.0], [0.0, 23.98, 0.0], [0.0, 0.0, 31.58]], "elements": ["V", "V", "V", "V", "V", "V", "B", "B", "B", "B", "B", "B", "V", "V", "V", "V", "V", "V", "B", "B", "B", "B", "B", "B", "V", "V", "V", "V", "V", "V", "B", "B", "B", "B", "B", "B", "V", "V", "V", "V", "V", "V", "B", "B", "B", "B", "B", "B", "V", "V", "V", "B", "B", "B", "V", "V", "V", "B", "B", "B", "V", "V", "V", "V", "V", "V", "B", "B", "B", "B", "B", "B", "V", "V", "V", "V", "V", "V", "B", "B", "B", "B", "B", "B", "V", "V", "V", "V", "V", "V", "B", "B", "B", "B", "B", "B", "Ba", "Ba", "Ba", "Ba", "Ba", "Ba", "Ba", "Ba", "Ba", "Ba", "Ba", "Ba", "Ba", "Ba", "Ba", "Ba", "Ba", "Ba", "Ba", "Ba", "Ba", "Ba", "Ba", "Ba"], "positions_angstrom": [[0.553, 5.207, 5.536], [0.553, 13.201, 5.536], [0.553, 21.194, 5.536], [2.667, 6.782, 5.536], [2.667, 14.775, 5.536], [2.667, 22.769, 5.536], [0.595, 7.44, 5.5], [0.595, 15.433, 5.5], [0.595, 23.427, 5.5], [2.708, 4.549, 5.5], [2.708, 12.542, 5.5], [2.708, 20.536, 5.5], [1.637, 1.156, 6.544], [1.637, 9.149, 6.544], [1.637, 17.142, 6.544], [3.752, 2.84, 6.545], [3.752, 10.834, 6.545], [3.752, 18.827, 6.545], [1.644, 3.463, 6.384], [1.644, 11.456, 6.384], [1.644, 19.45, 6.384], [3.758, 0.533, 6.384], [3.758, 8.526, 6.384], [3.758, 16.52, 6.384], [2.731, 5.187, 7.592], [2.731, 13.18, 7.592], [2.731, 21.174, 7.592], [0.617, 6.803, 7.592], [0.617, 14.796, 7.592], [0.617, 22.79, 7.592], [2.738, 7.508, 7.57], [2.738, 15.501, 7.57], [2.738, 23.494, 7.57], [0.624, 4.482, 7.57], [0.624, 12.476, 7.57], [0.624, 20.469, 7.57], [3.812, 1.181, 8.627], [3.812, 9.174, 8.627], [3.812, 17.168, 8.627], [1.698, 2.816, 8.627], [1.698, 10.809, 8.627], [1.698, 18.803, 8.627], [3.812, 3.495, 8.627], [3.812, 11.488, 8.627], [3.812, 19.481, 8.627], [1.698, 0.502, 8.627], [1.698, 8.496, 8.627], [1.698, 16.489, 8.627], [0.667, 5.175, 9.707], [0.67, 13.168, 9.709], [0.666, 21.161, 9.705], [0.664, 7.497, 9.692], [0.663, 15.492, 9.694], [0.672, 23.484, 9.693], [2.778, 6.818, 9.709], [2.78, 14.81, 9.704], [2.787, 22.802, 9.71], [2.782, 4.494, 9.696], [2.783, 12.486, 9.693], [2.779, 20.48, 9.693], [1.763, 1.181, 10.746], [1.752, 9.179, 10.738], [1.748, 17.175, 10.739], [3.875, 2.811, 10.744], [3.87, 10.806, 10.747], [3.864, 18.794, 10.736], [1.741, 3.503, 10.74], [1.742, 11.495, 10.749], [1.734, 19.488, 10.734], [3.864, 0.493, 10.748], [3.847, 8.49, 10.734], [3.849, 16.485, 10.748], [2.836, 5.137, 11.763], [2.848, 13.138, 11.746], [2.822, 21.116, 11.757], [0.709, 6.855, 11.742], [0.707, 14.847, 11.757], [0.744, 22.828, 11.747], [2.818, 7.438, 11.999], [2.817, 15.449, 11.94], [2.864, 23.428, 11.978], [0.718, 4.53, 11.938], [0.735, 12.544, 11.979], [0.699, 20.516, 11.947], [3.96, 1.209, 12.783], [3.933, 9.212, 12.737], [3.925, 17.166, 12.801], [1.82, 2.783, 12.759], [1.818, 10.79, 12.794], [1.819, 18.778, 12.743], [3.904, 3.462, 12.908], [3.908, 11.463, 12.902], [3.913, 19.396, 12.9], [1.822, 0.528, 12.911], [1.792, 8.57, 12.905], [1.787, 16.544, 12.874], [1.083, 29.857, 14.644], [2.701, 26.041, 15.6], [4.165, 21.988, 14.629], [1.636, 18.093, 15.607], [2.177, 14.012, 14.66], [3.69, 33.868, 15.598], [2.493, 31.8, 19.0], [4.082, 27.927, 19.042], [1.175, 23.84, 18.97], [2.827, 19.962, 19.069], [3.966, 15.849, 18.92], [1.313, 11.927, 18.99], [1.245, 29.876, 22.572], [2.655, 25.88, 22.572], [4.064, 21.883, 22.572], [1.245, 17.886, 22.572], [2.655, 13.89, 22.572], [4.064, 33.873, 22.572], [2.655, 31.875, 26.114], [4.064, 27.878, 26.114], [1.245, 23.881, 26.114], [2.655, 19.885, 26.114], [4.064, 15.888, 26.114], [1.245, 11.891, 26.114]]}, "work_of_adhesion_is_capped": "The calculated work to part is larger than the metal's own work of cohesion, so the work of adhesion is the latter. The work to part is the interface's, and a margin of under about 0.1 J/m² doesn't settle which would break first.", "run_times": ["search of a film's placings with PET-MAD (120 atoms): 106 s on 16 vCPUs (AMD EPYC).", "r²SCAN+rVV10 relaxation of a slab, 5 runs (24 to 120 atoms): 61 to 664 s each on 16 vCPUs (AMD EPYC, Intel Xeon)."]}